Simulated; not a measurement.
{"series": "Responses to fields and strains: Al0.75Sc0.25N with n Gd on cation sites, in a cell of 48 formula units, stress-free", "what_changes": "the number n", "about": "These values are gathered from the members' own records, and the series may have further members that aren't given here. A pair of members is compared in the methods that have both. The methods disagree on it if two put it in opposite orders, each by more than any stated margin, and it's otherwise too close to tell if one is within that margin. Signs are counted likewise. A percentage is null where the mean size is within the margin. Agreement between methods doesn't show that they're right.", "quantities": [{"quantity": "the wurtzite phase's static permittivity along c", "methods_and_checks": ["DFT, for one domain at 0 K, from structures that the learned potential PET-MAD proposed. Each functional has its own relaxations. Against measurements, the static permittivity of stress-free cells in r²SCAN+rVV10 had errors of −35 to +15% (9 values) in AlN and its alloys."], "members": [{"member": "n = 0 (Al36Sc12N48)", "r²SCAN+rVV10": 11.97, "r²SCAN": 11.98, "PBEsol": 12.8, "LDA": 12.58, "HSE06": 11.86}, {"member": "n = 1 (Al35Sc12GdN48)", "r²SCAN+rVV10": 12.2, "r²SCAN": 12.23, "PBEsol": 13.06, "LDA": 12.83, "HSE06": 12.09}, {"member": "n = 2 (Al34Sc12Gd2N48)", "r²SCAN+rVV10": 12.48, "r²SCAN": 12.52, "PBEsol": 13.35, "LDA": 13.12, "HSE06": 12.39}, {"member": "n = 4 (Al32Sc12Gd4N48)", "r²SCAN+rVV10": 13.34, "r²SCAN": 13.37, "PBEsol": 14.26, "LDA": 14.03, "HSE06": 13.22}, {"member": "n = 6 (Al30Sc12Gd6N48)", "r²SCAN+rVV10": 14.27, "r²SCAN": 14.28, "PBEsol": 15.27, "LDA": 15.05, "HSE06": 14.11}, {"member": "n = 8 (Al28Sc12Gd8N48)", "r²SCAN+rVV10": 14.29, "r²SCAN": 14.34, "PBEsol": 15.28, "LDA": 15.04, "HSE06": 14.14}], "agreement": {"margin": 0.05, "all methods": {"on_each_member's_sign": {"agree": 6, "disagree": 0}, "on_each_pair's_order": {"agree": 14, "disagree": 0, "too_close_to_tell": 1}}, "r²SCAN against r²SCAN+rVV10": {"on_each_member's_sign": {"agree": 6, "disagree": 0}, "on_each_pair's_order": {"agree": 14, "disagree": 0, "too_close_to_tell": 1}, "mean_difference": 0.0283, "mean_absolute_difference_as_percent_of_the_mean_size": 0.2, "mean_absolute_difference_in_changes_between_members_as_percent_of_their_mean_size": 1.6}, "PBEsol against r²SCAN+rVV10": {"on_each_member's_sign": {"agree": 6, "disagree": 0}, "on_each_pair's_order": {"agree": 14, "disagree": 0, "too_close_to_tell": 1}, "mean_difference": 0.912, "mean_absolute_difference_as_percent_of_the_mean_size": 7.0, "mean_absolute_difference_in_changes_between_members_as_percent_of_their_mean_size": 6.9}, "LDA against r²SCAN+rVV10": {"on_each_member's_sign": {"agree": 6, "disagree": 0}, "on_each_pair's_order": {"agree": 14, "disagree": 0, "too_close_to_tell": 1}, "mean_difference": 0.683, "mean_absolute_difference_as_percent_of_the_mean_size": 5.2, "mean_absolute_difference_in_changes_between_members_as_percent_of_their_mean_size": 6.7}, "HSE06 against r²SCAN+rVV10": {"on_each_member's_sign": {"agree": 6, "disagree": 0}, "on_each_pair's_order": {"agree": 14, "disagree": 0, "too_close_to_tell": 1}, "mean_difference": -0.123, "mean_absolute_difference_as_percent_of_the_mean_size": 0.9, "mean_absolute_difference_in_changes_between_members_as_percent_of_their_mean_size": 2.6}}}, {"quantity": "the wurtzite phase's e33, in C/m²", "methods_and_checks": ["DFT, for one domain at 0 K, from structures that the learned potential PET-MAD proposed. Each functional has its own relaxations. Against measurements, the constants e of stress-free cells in r²SCAN+rVV10 had errors of −13 to +24% (14 values) in AlN and its alloys."], "members": [{"member": "n = 0 (Al36Sc12N48)", "r²SCAN+rVV10": 2.25, "r²SCAN": 2.17, "PBEsol": 2.36, "LDA": 2.49, "HSE06": 2.27}, {"member": "n = 1 (Al35Sc12GdN48)", "r²SCAN+rVV10": 2.21, "r²SCAN": 2.14, "PBEsol": 2.33, "LDA": 2.45, "HSE06": 2.23}, {"member": "n = 2 (Al34Sc12Gd2N48)", "r²SCAN+rVV10": 2.19, "r²SCAN": 2.11, "PBEsol": 2.32, "LDA": 2.44, "HSE06": 2.21}, {"member": "n = 4 (Al32Sc12Gd4N48)", "r²SCAN+rVV10": 2.31, "r²SCAN": 2.23, "PBEsol": 2.45, "LDA": 2.57, "HSE06": 2.32}, {"member": "n = 6 (Al30Sc12Gd6N48)", "r²SCAN+rVV10": 2.46, "r²SCAN": 2.37, "PBEsol": 2.62, "LDA": 2.75, "HSE06": 2.47}, {"member": "n = 8 (Al28Sc12Gd8N48)", "r²SCAN+rVV10": 2.34, "r²SCAN": 2.26, "PBEsol": 2.52, "LDA": 2.64, "HSE06": 2.35}], "agreement": {"margin": 0.015, "all methods": {"on_each_member's_sign": {"agree": 6, "disagree": 0}, "on_each_pair's_order": {"agree": 14, "disagree": 0, "too_close_to_tell": 1}}, "r²SCAN against r²SCAN+rVV10": {"on_each_member's_sign": {"agree": 6, "disagree": 0}, "on_each_pair's_order": {"agree": 15, "disagree": 0}, "mean_difference": -0.08, "mean_absolute_difference_as_percent_of_the_mean_size": 3.5, "mean_absolute_difference_in_changes_between_members_as_percent_of_their_mean_size": 5.6}, "PBEsol against r²SCAN+rVV10": {"on_each_member's_sign": {"agree": 6, "disagree": 0}, "on_each_pair's_order": {"agree": 14, "disagree": 0, "too_close_to_tell": 1}, "mean_difference": 0.14, "mean_absolute_difference_as_percent_of_the_mean_size": 6.1, "mean_absolute_difference_in_changes_between_members_as_percent_of_their_mean_size": 26.7}, "LDA against r²SCAN+rVV10": {"on_each_member's_sign": {"agree": 6, "disagree": 0}, "on_each_pair's_order": {"agree": 14, "disagree": 0, "too_close_to_tell": 1}, "mean_difference": 0.263, "mean_absolute_difference_as_percent_of_the_mean_size": 11.5, "mean_absolute_difference_in_changes_between_members_as_percent_of_their_mean_size": 25.6}, "HSE06 against r²SCAN+rVV10": {"on_each_member's_sign": {"agree": 6, "disagree": 0}, "on_each_pair's_order": {"agree": 15, "disagree": 0}, "mean_difference": 0.015, "mean_absolute_difference_as_percent_of_the_mean_size": 0.7, "mean_absolute_difference_in_changes_between_members_as_percent_of_their_mean_size": 5.0}}}, {"quantity": "the wurtzite phase's d33 with its plane clamped, in pm/V", "methods_and_checks": ["DFT, for one domain at 0 K, from structures that the learned potential PET-MAD proposed. Each functional has its own relaxations. Against measurements, the constants d of stress-free cells in r²SCAN+rVV10 had errors of −22 to +28% (9 values) in AlN and its alloys."], "members": [{"member": "n = 0 (Al36Sc12N48)", "r²SCAN+rVV10": 9.06, "r²SCAN": 8.66, "PBEsol": 10.55, "LDA": 10.84, "HSE06": 9.2}, {"member": "n = 1 (Al35Sc12GdN48)", "r²SCAN+rVV10": 8.93, "r²SCAN": 8.58, "PBEsol": 10.47, "LDA": 10.67, "HSE06": 9.08}, {"member": "n = 2 (Al34Sc12Gd2N48)", "r²SCAN+rVV10": 8.95, "r²SCAN": 8.61, "PBEsol": 10.57, "LDA": 10.77, "HSE06": 9.17}, {"member": "n = 4 (Al32Sc12Gd4N48)", "r²SCAN+rVV10": 10.09, "r²SCAN": 9.74, "PBEsol": 11.94, "LDA": 12.04, "HSE06": 10.31}, {"member": "n = 6 (Al30Sc12Gd6N48)", "r²SCAN+rVV10": 11.69, "r²SCAN": 11.24, "PBEsol": 13.89, "LDA": 14.03, "HSE06": 11.86}, {"member": "n = 8 (Al28Sc12Gd8N48)", "r²SCAN+rVV10": 11.52, "r²SCAN": 11.07, "PBEsol": 13.83, "LDA": 14.02, "HSE06": 11.67}], "agreement": {"margin": 0.05, "all methods": {"on_each_member's_sign": {"agree": 6, "disagree": 0}, "on_each_pair's_order": {"agree": 12, "disagree": 0, "too_close_to_tell": 3}}, "r²SCAN against r²SCAN+rVV10": {"on_each_member's_sign": {"agree": 6, "disagree": 0}, "on_each_pair's_order": {"agree": 13, "disagree": 0, "too_close_to_tell": 2}, "mean_difference": -0.39, "mean_absolute_difference_as_percent_of_the_mean_size": 3.9, "mean_absolute_difference_in_changes_between_members_as_percent_of_their_mean_size": 4.0}, "PBEsol against r²SCAN+rVV10": {"on_each_member's_sign": {"agree": 6, "disagree": 0}, "on_each_pair's_order": {"agree": 13, "disagree": 0, "too_close_to_tell": 2}, "mean_difference": 1.84, "mean_absolute_difference_as_percent_of_the_mean_size": 18.3, "mean_absolute_difference_in_changes_between_members_as_percent_of_their_mean_size": 28.0}, "LDA against r²SCAN+rVV10": {"on_each_member's_sign": {"agree": 6, "disagree": 0}, "on_each_pair's_order": {"agree": 13, "disagree": 0, "too_close_to_tell": 2}, "mean_difference": 2.02, "mean_absolute_difference_as_percent_of_the_mean_size": 20.1, "mean_absolute_difference_in_changes_between_members_as_percent_of_their_mean_size": 24.9}, "HSE06 against r²SCAN+rVV10": {"on_each_member's_sign": {"agree": 6, "disagree": 0}, "on_each_pair's_order": {"agree": 13, "disagree": 0, "too_close_to_tell": 2}, "mean_difference": 0.175, "mean_absolute_difference_as_percent_of_the_mean_size": 1.7, "mean_absolute_difference_in_changes_between_members_as_percent_of_their_mean_size": 2.8}}}, {"quantity": "the wurtzite phase's thickness coupling kt², in %", "methods_and_checks": ["DFT, for one domain at 0 K, from structures that the learned potential PET-MAD proposed. Each functional has its own relaxations. Against measurements, the coupling of stress-free cells in r²SCAN+rVV10 had errors of −4 to +94% (7 values) in AlN and its alloys."], "members": [{"member": "n = 0 (Al36Sc12N48)", "r²SCAN+rVV10": 16.1, "r²SCAN": 15.0, "PBEsol": 18.0, "LDA": 19.5, "HSE06": 16.6}, {"member": "n = 1 (Al35Sc12GdN48)", "r²SCAN+rVV10": 15.5, "r²SCAN": 14.5, "PBEsol": 17.4, "LDA": 18.7, "HSE06": 15.9}, {"member": "n = 2 (Al34Sc12Gd2N48)", "r²SCAN+rVV10": 15.0, "r²SCAN": 14.1, "PBEsol": 17.2, "LDA": 18.4, "HSE06": 15.6}, {"member": "n = 4 (Al32Sc12Gd4N48)", "r²SCAN+rVV10": 16.5, "r²SCAN": 15.5, "PBEsol": 18.8, "LDA": 19.9, "HSE06": 17.0}, {"member": "n = 6 (Al30Sc12Gd6N48)", "r²SCAN+rVV10": 18.5, "r²SCAN": 17.4, "PBEsol": 21.2, "LDA": 22.5, "HSE06": 19.0}, {"member": "n = 8 (Al28Sc12Gd8N48)", "r²SCAN+rVV10": 17.6, "r²SCAN": 16.4, "PBEsol": 20.5, "LDA": 21.8, "HSE06": 17.9}], "agreement": {"margin": 0.15, "all methods": {"on_each_member's_sign": {"agree": 6, "disagree": 0}, "on_each_pair's_order": {"agree": 15, "disagree": 0}}, "r²SCAN against r²SCAN+rVV10": {"on_each_member's_sign": {"agree": 6, "disagree": 0}, "on_each_pair's_order": {"agree": 15, "disagree": 0}, "mean_difference": -1.05, "mean_absolute_difference_as_percent_of_the_mean_size": 6.4, "mean_absolute_difference_in_changes_between_members_as_percent_of_their_mean_size": 7.9}, "PBEsol against r²SCAN+rVV10": {"on_each_member's_sign": {"agree": 6, "disagree": 0}, "on_each_pair's_order": {"agree": 15, "disagree": 0}, "mean_difference": 2.32, "mean_absolute_difference_as_percent_of_the_mean_size": 14.0, "mean_absolute_difference_in_changes_between_members_as_percent_of_their_mean_size": 31.0}, "LDA against r²SCAN+rVV10": {"on_each_member's_sign": {"agree": 6, "disagree": 0}, "on_each_pair's_order": {"agree": 15, "disagree": 0}, "mean_difference": 3.6, "mean_absolute_difference_as_percent_of_the_mean_size": 21.8, "mean_absolute_difference_in_changes_between_members_as_percent_of_their_mean_size": 28.1}, "HSE06 against r²SCAN+rVV10": {"on_each_member's_sign": {"agree": 6, "disagree": 0}, "on_each_pair's_order": {"agree": 15, "disagree": 0}, "mean_difference": 0.467, "mean_absolute_difference_as_percent_of_the_mean_size": 2.8, "mean_absolute_difference_in_changes_between_members_as_percent_of_their_mean_size": 7.4}}}, {"quantity": "the wurtzite phase's C33, in GPa", "methods_and_checks": ["DFT, for one domain at 0 K, from structures that the learned potential PET-MAD proposed. Each functional has its own relaxations. Against measurements, the stiffness of stress-free cells in r²SCAN+rVV10 had errors of −16 to +14% (19 values) in AlN and its alloys."], "members": [{"member": "n = 0 (Al36Sc12N48)", "r²SCAN+rVV10": 248.0, "r²SCAN": 251.0, "PBEsol": 224.0, "LDA": 230.0, "HSE06": 246.0}, {"member": "n = 1 (Al35Sc12GdN48)", "r²SCAN+rVV10": 248.0, "r²SCAN": 249.0, "PBEsol": 223.0, "LDA": 230.0, "HSE06": 245.0}, {"member": "n = 2 (Al34Sc12Gd2N48)", "r²SCAN+rVV10": 244.0, "r²SCAN": 245.0, "PBEsol": 220.0, "LDA": 226.0, "HSE06": 241.0}, {"member": "n = 4 (Al32Sc12Gd4N48)", "r²SCAN+rVV10": 229.0, "r²SCAN": 229.0, "PBEsol": 206.0, "LDA": 213.0, "HSE06": 226.0}, {"member": "n = 6 (Al30Sc12Gd6N48)", "r²SCAN+rVV10": 210.0, "r²SCAN": 211.0, "PBEsol": 189.0, "LDA": 196.0, "HSE06": 208.0}, {"member": "n = 8 (Al28Sc12Gd8N48)", "r²SCAN+rVV10": 203.0, "r²SCAN": 204.0, "PBEsol": 182.0, "LDA": 188.0, "HSE06": 201.0}], "agreement": {"margin": 1.5, "all methods": {"on_each_member's_sign": {"agree": 6, "disagree": 0}, "on_each_pair's_order": {"agree": 14, "disagree": 0, "too_close_to_tell": 1}}, "r²SCAN against r²SCAN+rVV10": {"on_each_member's_sign": {"agree": 6, "disagree": 0}, "on_each_pair's_order": {"agree": 14, "disagree": 0, "too_close_to_tell": 1}, "mean_difference": 1.17, "mean_absolute_difference_as_percent_of_the_mean_size": 0.5, "mean_absolute_difference_in_changes_between_members_as_percent_of_their_mean_size": 4.2}, "PBEsol against r²SCAN+rVV10": {"on_each_member's_sign": {"agree": 6, "disagree": 0}, "on_each_pair's_order": {"agree": 14, "disagree": 0, "too_close_to_tell": 1}, "mean_difference": -23.0, "mean_absolute_difference_as_percent_of_the_mean_size": 10.0, "mean_absolute_difference_in_changes_between_members_as_percent_of_their_mean_size": 8.5}, "LDA against r²SCAN+rVV10": {"on_each_member's_sign": {"agree": 6, "disagree": 0}, "on_each_pair's_order": {"agree": 14, "disagree": 0, "too_close_to_tell": 1}, "mean_difference": -16.5, "mean_absolute_difference_as_percent_of_the_mean_size": 7.2, "mean_absolute_difference_in_changes_between_members_as_percent_of_their_mean_size": 8.8}, "HSE06 against r²SCAN+rVV10": {"on_each_member's_sign": {"agree": 6, "disagree": 0}, "on_each_pair's_order": {"agree": 14, "disagree": 0, "too_close_to_tell": 1}, "mean_difference": -2.5, "mean_absolute_difference_as_percent_of_the_mean_size": 1.1, "mean_absolute_difference_in_changes_between_members_as_percent_of_their_mean_size": 2.5}}}]}